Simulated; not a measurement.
{"what": "Modifying a surface, as before an etch: added N, on bare Mo(211)", "coverage": "8 N atoms in the cell, which is 8.3 per nm², or 1 for each (1×1) cell of the unreconstructed face", "series": "The coverage changes, through 1, 2, 4, 6, 8, 12 and 16 in the cell.", "method": "Plane-wave PAW DFT in our DFT code, with a smooth cutoff centred on 570 eV, a shifted 3×4 mesh, a dipole correction, and Gaussian smearing of 0.2 eV, extrapolated to zero. Slabs and gases were relaxed in r²SCAN+rVV10. RPBE and rev-vdW-DF2 are single points on the r²SCAN+rVV10 structures and lattice, and of those only rev-vdW-DF2 has dispersion. The cell keeps the untreated lattice, so a modified layer can be strained. Energies have no zero-point, thermal or spin–orbit terms, and none is a barrier. Each slab's energy had a search for lower electronic states, spin-polarised ones included. Each gas is the lowest of a few shapes, in each functional's own lowest spin, which needn't be the measured ground state.", "starting_surface": "Mo₆₄, over 96.8 Å². The slab was cut from the bulk crystal, with 8 atomic layers. The lowest 3 are held at the bulk's places.", "search": "Basin hopping with short anneals, on the learned potentials PET-MAD-XS and PET-MAD-S (1.6), which have no spin, tried 12,863 structures, with the added atoms on the surface, in its bonds and beneath it. From the lowest, 400 more were tried on another learned potential. The lowest structures at a lower coverage (repeated at other sites) were also tried here, first on a learned potential. The surface's own atoms could move, but none was added or lost. A structure didn't count if a molecule had come off, if two like added atoms had bonded, if one lay among the held atoms, or if it stood over 6 Å above the starting top. DFT calculated 9 of them and relaxed 7, with PET-MAD-S choosing the optimiser's steps. 11 others went uncalculated, for want of time. The lowest in this cell needn't be the real surface's form, nor one that it can reach.", "known_errors": "This kind's check against measurements passed for structures, and missed for energies and levels. In r²SCAN+rVV10, 25 bond lengths of adatoms on metals, Si and Ge were off by a mean 1.3% (0.03 Å), and the commonest site was right in all 30 layers, though for I on Ni(100) the lowest structure was a rebuilt one, and not the measured overlayer. It overbound H, O, Cl and I on metals by a mean 12% of the bond to the free atom (0.41 eV in 14 cases, against a mark of 8%), and by 28% in the four with a halogen. On those 14, rev-vdW-DF2 erred by 12% and RPBE by 5%. They take the lowest calculated coverage, which can be below the measured one. In r²SCAN+rVV10, eight changes of a work function, ionisation energy or electron affinity were off by a mean 38% (0.51 eV, against a mark of 25%), and 11 of 12 measured signs were right. The largest error was 87% (2.6 eV), for O on diamond, where the search found a rebuilt layer that the real surface needn't have. Against nine measured enthalpies of reactions among main-group gases, the bare electronic energies were off by a mean 2% (0.16 eV) in r²SCAN+rVV10, 8% in RPBE, 5% in rev-vdW-DF2 and 2% in HSE06. Against four of tungsten's fluorides, which also lack spin–orbit coupling, r²SCAN+rVV10 overbound by a mean 7% (0.9 eV). Removal energies haven't been checked against measurements, and aren't etch rates. They can jump by several eV between coverages, with how well the hole heals. Of about 1,600 whose remaining atoms another calculation also reached, a fifth were over 10% lower with the rest in its lowest known form. RPBE's removal energies can be far below the others'. In one test each on Si, TiN and HfO₂, relaxing the slabs in RPBE at its own volume raised them by 1, 5 and 19% (up to 0.65 eV), which closed under a fifth of that difference. A second search, twice as hard and from another seed, ended over 0.05 eV a cell above or below the first in 3 of 78 plain overlayers, and in 33 of 76 rebuilt layers. Those 33 differed by a median 3% of the mean reaction energy (0.04 eV), and four by over 10%. On the same structures and one k-point, VASP differed from our DFT code by a mean 0.7% in both 173 reaction energies (0.01 eV) and 100 removal energies (0.03 eV). Lower structures can still have been missed. A rebuilt layer's shift of levels depends on the structure that its search ended in, which all the methods share. In 76 such layers a second search moved it by a mean 22% (0.24 eV) in r²SCAN+rVV10, and by up to 2 eV, with a change of sign. It moved 78 plain overlayers' shifts by a mean 4%, and seven of those by 0.05 to 0.5 eV.", "doubts": ["Some of these results are doubtful; see the notes after them."], "lowest_structure_in_r²SCAN+rVV10": "Back bonds broken in the cell: 3. Added atoms that lie beneath a neighbour: 1. Atoms other than H, N, O, S and halogens that lie over 1.2 Å from the starting places that they best match: 1 Mo (up to 3.9 Å). New bonds among the surface's own atoms: 3 Mo–Mo.", "reaction_energies_eV (negative is downhill)": [{"reaction": "1/2 N₂(g) → N(surface)", "mean_from_the_starting_surface": {"r²SCAN+rVV10": -1.7, "RPBE": -1.15, "rev-vdW-DF2": -1.59}, "methods_on_its_sign": "they agree", "mean_from_6_to_8_in_the_cell": {"r²SCAN+rVV10": -1.73, "RPBE": -1.23, "rev-vdW-DF2": -1.6}}, {"reaction": "N(g) → N(surface)", "mean_from_the_starting_surface": {"r²SCAN+rVV10": -6.5, "RPBE": -6.21, "rev-vdW-DF2": -6.75}, "methods_on_its_sign": "they agree"}, {"reaction": "NH₃(g) → N(surface) + 3/2 H₂(g)", "mean_from_the_starting_surface": {"r²SCAN+rVV10": -0.71, "RPBE": -0.35, "rev-vdW-DF2": -0.75}, "methods_on_its_sign": "they agree"}], "taking_off_an_atom": {"about": "The energy to take one atom of the surface into the gas, alone or with ligands from within 5 Å. PET-MAD-S ranked up to 12 unlike atoms that have enough within that reach, mostly with only their own and the nearest others, and DFT relaxed what the easiest of those left behind. That had no further search, so each value is an upper bound on its reaction's energy in this cell. A lone atom was taken from a modified site. Bonds and moves are net changes, since a like atom can drop into the hole. Only these products were tried.", "from_this_surface": [{"leaves_as": "Mo(g)", "its_unpaired_electrons_in_r²SCAN+rVV10": 6, "energy_eV": {"r²SCAN+rVV10": 6.63, "RPBE": 6.11, "rev-vdW-DF2": 7.3}, "methods_on_the_sign": "they agree", "bonds_cut": {"Mo–Mo": 6, "Mo–N": 2}, "net_bonds_gained_by_the_rest": {"Mo–N": 2}, "atoms_tried": 12, "largest_move_of_the_rest_Å": 1.28, "doubts": ["Some of these results are doubtful; see the notes after them."], "notes_on_the_results": {"doubts": ["It's magnetic in r²SCAN+rVV10 (1.8 μB over all atoms) but hardly or not at all in RPBE, so that may be r²SCAN's known excess of magnetism."]}}], "from_the_starting_surface": [{"leaves_as": "Mo(g)", "its_unpaired_electrons_in_r²SCAN+rVV10": 6, "energy_eV": {"r²SCAN+rVV10": 7.0, "RPBE": 6.47, "rev-vdW-DF2": 7.65}, "methods_on_the_sign": "they agree", "bonds_cut": {"Mo–Mo": 5}, "atoms_tried": 3, "largest_move_of_the_rest_Å": 0.06, "doubts": ["Some of these results are doubtful; see the notes after them."], "notes_on_the_results": {"doubts": ["It's magnetic in r²SCAN+rVV10 (1.6 μB over all atoms) but hardly or not at all in RPBE, so that may be r²SCAN's known excess of magnetism.", "In r²SCAN+rVV10 the program warned of: unconfirmed state.", "In RPBE the program warned of: unconfirmed state.", "In rev-vdW-DF2 the program warned of: unconfirmed state."]}}]}, "the_modified_layer": {"about": "All in r²SCAN+rVV10, as means over each group. For the surface's own atoms, two numbers are the values before and after the modification. Bonds are judged by distance. A back bond joins two of the starting surface's atoms, other than H and terminal groups, and counts as broken once it's 25% longer or another atom has gone into it. ICOHP (more negative for a stronger covalent bond, and not a bond energy) and the bond order ICOBI come from our DFT code's own, still provisional projection, and compare only between bonds of the same elements. Bader's charges are left out where their basins are in doubt. Löwdin's depend on the projection, and show only trends.", "added_atoms": [{"atoms": "4 N, bonded to 3 Mo", "height_over_those_Å": 0.96, "Bader_charge_e": -1.25, "Löwdin_charge_e": -0.65, "N–Mo": {"length_Å": 1.977, "range_Å": [1.89, 2.1], "ICOHP_eV": -5.45, "ICOBI": 0.83}}, {"atoms": "3 N, bonded to 4 Mo", "height_over_those_Å": 0.87, "Bader_charge_e": -1.38, "Löwdin_charge_e": -0.74, "N–Mo": {"length_Å": 2.07, "range_Å": [1.97, 2.23], "ICOHP_eV": -4.25, "ICOBI": 0.62}}, {"atoms": "1 N, bonded to 5 Mo, with at least one of those over 0.6 Å above it", "height_over_those_Å": 0.63, "Bader_charge_e": -1.41, "Löwdin_charge_e": -0.7, "N–Mo": {"length_Å": 2.106, "range_Å": [1.98, 2.22], "ICOHP_eV": -3.7, "ICOBI": 0.53}}], "lowest_and_highest_added_atom_over_the_starting_top_Å": [0.36, 1.74], "mean_distance_to_the_nearest_like_added_atom_Å": {"N": 2.91}, "the_surface's_atoms": [{"atoms": "6 Mo, bonded to 1 N of the added atoms", "rise_Å": -0.05, "Bader_charge_e": [0.05, 0.26], "change_of_Löwdin_charge_e": 0.14, "back_bonds_an_atom": {"before": 7.0, "kept": 6.8, "broken": 0.2, "new": {"Mo": 1.0}}, "kept_back_bonds": {"to": "Mo", "length_Å": [2.705, 2.744], "ICOHP_eV": [-2.12, -1.91], "ICOBI": [0.555, 0.473]}}, {"atoms": "7 Mo, bonded to 2 N of the added atoms", "rise_Å": 0.14, "Bader_charge_e": [-0.1, 0.72], "change_of_Löwdin_charge_e": 0.42, "back_bonds_an_atom": {"before": 5.6, "kept": 5.4, "broken": 0.1, "new": {"Mo": 1.4}}, "kept_back_bonds": {"to": "Mo", "length_Å": [2.664, 2.785], "ICOHP_eV": [-2.43, -1.69], "ICOBI": [0.679, 0.431]}}, {"atoms": "3 Mo, bonded to 3 N of the added atoms", "rise_Å": 0.67, "Bader_charge_e": [-0.16, 1.19], "change_of_Löwdin_charge_e": 0.71, "back_bonds_an_atom": {"before": 5.0, "kept": 4.0, "broken": 1.0, "new": {"Mo": 2.0}}, "kept_back_bonds": {"to": "Mo", "length_Å": [2.65, 2.854], "ICOHP_eV": [-2.56, -1.25], "ICOBI": [0.733, 0.337]}}], "broken_back_bonds_in_the_cell": 3, "the_cell's_net_and_summed_absolute_moments_μB": {"before": [0.0, 1.5], "after": [-1.49, 1.7], "note": "1.6 of that last sum lies on the held atoms at the slab's back, and not in the modified layer."}}, "levels_eV": {"work_function_before_and_after": {"r²SCAN+rVV10": [4.2, 4.55], "RPBE": [3.93, 4.33], "rev-vdW-DF2": [4.35, 4.77]}, "its_change": {"r²SCAN+rVV10": 0.35, "RPBE": 0.4, "rev-vdW-DF2": 0.42}}, "other_structures": {"others_that_r²SCAN+rVV10_relaxed_to_within_0.01_to_0.2_eV_a_cell": 2, "some_with_other_sites_or_bonds (which needn't be the next lowest)": [{"r²SCAN+rVV10_energy_above_this_one_eV_a_cell": 0.14, "added_atoms": "3 N bonded to 4 Mo; 2 N bonded to 3 Mo; 2 N bonded to 5 Mo; 1 N bonded to 5 Mo, with at least one of those over 0.6 Å above it. Broken bonds of the surface's own: 3. New ones: 2."}, {"r²SCAN+rVV10_energy_above_this_one_eV_a_cell": 0.21, "added_atoms": "4 N bonded to 3 Mo; 4 N bonded to 4 Mo. Broken bonds of the surface's own: 0."}]}, "structure": {"about": "Relaxed in r²SCAN+rVV10, in Cartesian Å, and without its 32 deepest atoms.", "cell": [[10.891, 0.0, 0.0], [0.0, 8.893, 0.0], [0.0, 0.0, 28.0]], "added": ["N 4.30 8.53 12.53", "N 2.24 5.61 11.73", "N 7.33 3.55 11.61", "N 7.44 0.87 11.61", "N 10.18 3.31 11.47", "N 5.84 6.66 11.38", "N 8.81 6.71 11.19", "N 3.15 2.24 11.14"], "others": ["Mo 3.84 6.71 12.07", "Mo 5.89 8.66 11.31", "Mo 5.94 4.71 11.07", "Mo 8.82 4.67 10.98", "Mo 0.73 4.46 10.93", "Mo 3.44 4.19 10.89", "Mo 8.83 8.71 10.87", "Mo 3.36 0.27 10.85", "Mo 7.21 2.21 10.01", "Mo 1.90 6.69 9.81", "Mo 10.07 2.25 9.78", "Mo 7.27 6.73 9.70", "Mo 4.65 2.15 9.62", "Mo 1.76 2.24 9.58", "Mo 4.54 6.75 9.58", "Mo 10.14 6.62 9.57", "Mo 0.07 8.87 8.49", "Mo 5.47 4.46 8.46", "Mo 8.21 4.44 8.44", "Mo 5.48 0.01 8.43", "Mo 8.23 0.00 8.41", "Mo 2.74 4.47 8.40", "Mo 0.04 4.47 8.38", "Mo 2.73 8.88 8.35", "Mo 9.08 2.22 7.19", "Mo 6.41 2.23 7.16", "Mo 9.09 6.67 7.14", "Mo 6.38 6.66 7.13", "Mo 3.66 2.23 7.13", "Mo 0.95 6.68 7.12", "Mo 0.91 2.23 7.11", "Mo 3.63 6.67 7.10"]}, "notes_on_the_results": {"doubts": ["It's magnetic in r²SCAN+rVV10 (1.7 μB over all atoms) but hardly or not at all in RPBE, so that may be r²SCAN's known excess of magnetism.", "Of the starting surface: It's magnetic in r²SCAN+rVV10 (1.5 μB over all atoms) but hardly or not at all in RPBE, so that may be r²SCAN's known excess of magnetism."]}, "run_times": ["r²SCAN+rVV10 relaxation of the starting surface in our DFT code, with other functionals' single points (64 atoms): 2,673 s on 32 vCPUs (AMD EPYC).", "r²SCAN+rVV10 relaxations of a gas in our DFT code, with other functionals' single points, 5 runs (1 to 4 atoms): 29 to 924 s each on 8 vCPUs (AMD EPYC, Intel Xeon).", "relaxations with the treatment undone, on the learned potential PET-MAD-S (1.6): 16 s on 32 vCPUs (AMD EPYC).", "r²SCAN+rVV10 relaxations of the surfaces that products leave behind, in our DFT code, with other functionals' single points, 2 runs (63 to 71 atoms): 2,198 to 6,345 s each on 32 vCPUs (AMD EPYC, Intel Xeon).", "basin hopping on the learned potentials PET-MAD-XS and PET-MAD-S (1.6), 2 runs (72 atoms): 821 to 1,511 s each on 16 vCPUs (AMD EPYC, Intel Xeon).", "random changes to structures, with no calculation, 2 runs: 5 to 6 s each on 4 vCPUs (AMD EPYC, Intel Xeon).", "relaxations with a learned potential, and not DFT, 3 runs (72 atoms): 1 to 22 s each on one shared H100.", "r²SCAN+rVV10 relaxations of a coverage's candidates in our DFT code, with other functionals' single points (72 atoms): 20,702 s on 32 vCPUs (AMD EPYC)."]}